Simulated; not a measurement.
{"formula": "AgHgBrF2", "space_group": "P2_1/m", "property": "electric field gradients and quadrupole couplings", "method": {"name": "r²SCAN+rVV10", "program": "dft", "known_error": "These runs use's own PAW data, which differ from the ground state's."}, "notes": ["The gradients are for atoms at rest. Vzz is the tensor's principal value of largest size. A coupling is the size of eQVzz/h, for the isotope's tabulated quadrupole moment Q (Stone, IAEA, INDC(NDS)-0833, 2021). A site's number counts its element's sites in the structure's order.", "Spin–orbit coupling is left out, which can move the gradients at and beside Hg. In our tests it moved some heavy elements' by next to nothing, and Bi's in Bi₂Se₃ by over half.", "We haven't compared a gradient at Hg with measurement, so the known error doesn't cover it.", "The remaining notes are on the crystal's structure and ground state.", "r²SCAN+rVV10 puts Cu's and Ag's filled d levels too high, so such a compound's gap is typically 1 to 2 eV too narrow, and can close."], "caution": "Some of these results are doubtful; see the notes after them.", "structure": {"cell": {"a": 6.101, "b": 4.205, "c": 7.629, "beta": 105.5}, "sites": [["Ag", "2e", 0.2341, 0.25, 0.4401], ["Hg", "2e", 0.1919, 0.25, 0.9036], ["Br", "2e", 0.5327, 0.25, 0.7737], ["F", "2e", 0.0097, 0.25, 0.1172], ["F", "2e", 0.9448, 0.25, 0.6164]], "relaxed_in": "r²SCAN+rVV10", "starting_structure": "a calculated one from the Alexandria database"}, "values": {"sites": {"Ag": {"Vzz_1e21_V_per_m2": 4.76, "asymmetry": 0.66}, "Hg": {"Vzz_1e21_V_per_m2": -21.2, "asymmetry": 0.69, "Vzz_axis": "at 13° to its shortest bond (to F)", "isotope": "201Hg", "quadrupole_coupling_size_MHz": 198, "highest_NQR_line_MHz": 107}, "Br": {"Vzz_1e21_V_per_m2": 31.8, "asymmetry": 0.48, "isotope": "79Br", "quadrupole_coupling_size_MHz": 238, "highest_NQR_line_MHz": 123}, "F1": {"Vzz_1e21_V_per_m2": 5.96, "asymmetry": 0.64}, "F2": {"Vzz_1e21_V_per_m2": 3.54, "asymmetry": 0.84}}}, "ground_state": {"method": "r²SCAN+rVV10", "program": "dft", "energy_above_hull_meV_per_atom": 52, "magnetic_order": "none"}, "notes_on_the_results": {"notes": ["Where the asymmetry is near 1, Vzz's sign and axis say little."]}, "run_times": {"this_property": ["r²SCAN+rVV10 single point with electric field gradients (10 atoms, 200 k-points): 37 s on 4 vCPUs (Intel Xeon)."]}}